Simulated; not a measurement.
{"formula": "C6H4Cl4GaNSTe", "space_group": "P-1", "property": "electric field gradients and quadrupole couplings", "method": {"name": "r²SCAN+rVV10", "program": "dft", "known_error": "In our tests on 74 crystals, 83 quadrupole couplings of various elements lay typically 10% from the measured ones, and within 25% four times in five, though small ones can be far off."}, "notes": ["The gradients are for atoms at rest. Vzz is the tensor's principal value of largest size. A coupling is the size of eQVzz/h, for the isotope's tabulated quadrupole moment Q (Stone, IAEA, INDC(NDS)-0833, 2021). A site's number counts its element's sites in the structure's order.", "Spin–orbit coupling is left out, which can move the gradients at and beside Te. In our tests it moved some heavy elements' by next to nothing, and Bi's in Bi₂Se₃ by over half.", "Our tests had no ²H, and no ¹⁴N in a molecule. Where water or a CH₃, NH₃ or NH₄ group turns, a measured coupling is an average, and can be far smaller.", "The remaining notes are on the crystal's structure and ground state.", "Without spin–orbit coupling, a narrow gap in r²SCAN+rVV10 of a compound of Sb, Te, Hg or Tl can be too wide as well as too narrow."], "caution": "Some of these results are doubtful; see the notes after them.", "values": {"sites": {"N": {"Vzz_1e21_V_per_m2": -4.44, "asymmetry": 0.14, "isotope": "14N", "quadrupole_coupling_size_MHz": 2.2, "highest_NQR_line_MHz": 1.72}, "H1": {"Vzz_1e21_V_per_m2": 2.87, "asymmetry": 0.09, "isotope": "2H", "quadrupole_coupling_size_MHz": 0.199, "highest_NQR_line_MHz": 0.153}, "H2": {"Vzz_1e21_V_per_m2": 2.84, "asymmetry": 0.05, "isotope": "2H", "quadrupole_coupling_size_MHz": 0.196, "highest_NQR_line_MHz": 0.149}, "H3": {"Vzz_1e21_V_per_m2": 2.81, "asymmetry": 0.04, "isotope": "2H", "quadrupole_coupling_size_MHz": 0.194, "highest_NQR_line_MHz": 0.148}, "H4": {"Vzz_1e21_V_per_m2": 2.8, "asymmetry": 0.07, "isotope": "2H", "quadrupole_coupling_size_MHz": 0.194, "highest_NQR_line_MHz": 0.149}, "Ga": {"Vzz_1e21_V_per_m2": -1.2, "asymmetry": 0.95, "isotope": "69Ga", "quadrupole_coupling_size_MHz": 4.98, "highest_NQR_line_MHz": 2.84}, "C1": {"Vzz_1e21_V_per_m2": 2.57, "asymmetry": 0.57}, "C2": {"Vzz_1e21_V_per_m2": 2.38, "asymmetry": 0.89}, "C3": {"Vzz_1e21_V_per_m2": 3.48, "asymmetry": 0.12}, "C4": {"Vzz_1e21_V_per_m2": -2.58, "asymmetry": 0.55}, "C5": {"Vzz_1e21_V_per_m2": 3.79, "asymmetry": 0.11}, "C6": {"Vzz_1e21_V_per_m2": 2.67, "asymmetry": 0.49}, "Te": {"Vzz_1e21_V_per_m2": 57.8, "asymmetry": 0.81}, "S": {"Vzz_1e21_V_per_m2": 9.73, "asymmetry": 0.08, "isotope": "33S", "quadrupole_coupling_size_MHz": 16.3, "highest_NQR_line_MHz": 8.17}, "Cl1": {"Vzz_1e21_V_per_m2": 17.2, "asymmetry": 0.15, "Vzz_axis": "towards a neighbouring Ga", "isotope": "35Cl", "quadrupole_coupling_size_MHz": 34.0, "highest_NQR_line_MHz": 17.1}, "Cl2": {"Vzz_1e21_V_per_m2": 17.1, "asymmetry": 0.06, "Vzz_axis": "towards a neighbouring Ga", "isotope": "35Cl", "quadrupole_coupling_size_MHz": 33.8, "highest_NQR_line_MHz": 16.9}, "Cl3": {"Vzz_1e21_V_per_m2": 15.9, "asymmetry": 0.34, "Vzz_axis": "towards a neighbouring Ga", "isotope": "35Cl", "quadrupole_coupling_size_MHz": 31.4, "highest_NQR_line_MHz": 16.0}, "Cl4": {"Vzz_1e21_V_per_m2": 16.9, "asymmetry": 0.12, "Vzz_axis": "towards a neighbouring Ga", "isotope": "35Cl", "quadrupole_coupling_size_MHz": 33.4, "highest_NQR_line_MHz": 16.7}}}, "structure": {"cell": {"a": 7.654, "b": 9.583, "c": 9.463, "alpha": 116.1, "beta": 97.47, "gamma": 94.62}, "sites": [["N", "2i", 0.0652, 0.1291, 0.1265], ["H", "2i", 0.0211, 0.6, 0.8453], ["H", "2i", 0.0921, 0.6553, 0.389], ["H", "2i", 0.2994, 0.6724, 0.6215], ["H", "2i", 0.3929, 0.4351, 0.6274], ["Ga", "2i", 0.3818, 0.2089, 0.8525], ["C", "2i", 0.0691, 0.4074, 0.2566], ["C", "2i", 0.1226, 0.2674, 0.2536], ["C", "2i", 0.1328, 0.5488, 0.387], ["C", "2i", 0.242, 0.2791, 0.3915], ["C", "2i", 0.2505, 0.5584, 0.5202], ["C", "2i", 0.3037, 0.4264, 0.5241], ["Te", "2i", 0.1431, 0.937, 0.1207], ["S", "2i", 0.3079, 0.1116, 0.386], ["Cl", "2i", 0.1829, 0.3634, 0.873], ["Cl", "2i", 0.25, 0.9688, 0.691], ["Cl", "2i", 0.3938, 0.7338, 0.2454], ["Cl", "2i", 0.4971, 0.2301, 0.0858]], "relaxed_in": "r²SCAN+rVV10", "starting_structure": "a measured one from the Crystallography Open Database"}, "ground_state": {"method": "r²SCAN+rVV10", "program": "dft", "energy_above_hull_meV_per_atom": 239, "magnetic_order": "none"}, "notes_on_the_results": {"notes": ["By Löwdin's projections, Cl1's p orbital along the axis of Vzz holds 1.63 electrons, and the two across it 1.91 each on average; Cl2's p orbital along the axis of Vzz holds 1.64 electrons, and the two across it 1.92 each on average; Cl4's p orbital along the axis of Vzz holds 1.64 electrons, and the two across it 1.92 each on average. These counts move charge from anions to cations, so they compare only between sites with like neighbours, and to about 0.03 electron. In our tests such counts followed large changes of a gradient, but not always those of about 10%.", "Where the asymmetry is near 1, Vzz's sign and axis say little."]}, "run_times": {"this_property": ["r²SCAN+rVV10 single point with electric field gradients (36 atoms, 80 k-points): 23 s on 16 vCPUs (AMD EPYC).", "r²SCAN+rVV10 single point (36 atoms, 80 k-points): 2.3 min on 16 vCPUs (Intel Xeon).", "Together these used 43 vCPU-minutes."]}}